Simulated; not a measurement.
{"formula": "TiCoSb", "space_group": "F-43m", "property": "sound speeds, the Debye temperature, and rough estimates of the thermal conductivity", "method": {"name": "Christoffel's equation for sound, starting from the crystal as relaxed in vdW-DF2", "program": "VASP 6.6.1", "run_in": "vdW-DF2", "by_quantity": ["Debye temperature, longitudinal speed of sound, transverse speed of sound: vdW-DF2, from the elastic constants"], "in_general": "The elastic constants, from strained cells in the ground state's own method, give the speeds and the Debye temperature. Cahill's model gives the conductivity of a glass, and Slack's formula a rough one for the crystal, with no scattering calculated and the anharmonicity guessed from Poisson's ratio. In our test on 51 measured crystals, with r²SCAN's elastic constants, Slack's was typically off by a factor of 2.6, either way. The ground state's own program gives the stresses. Our own scripts fit the elastic constants to them, and apply the published formulas."}, "structure": {"cell": {"a": 6.034}, "sites": [["Ti", "4a", 0, 0, 0], ["Co", "4c", 0.25, 0.25, 0.25], ["Sb", "4b", 0.5, 0.5, 0.5]], "relaxed_in": "vdW-DF2", "starting_structure": "a calculated one from the Materials Project"}, "values": {"longitudinal_sound_speed_of_a_polycrystal_in_km/s": 5.29, "shear_sound_speed_of_a_polycrystal_in_km/s": 2.93, "Debye_mean_of_the_sound_speeds_in_km/s": 3.26, "highest_sound_speed_in_any_direction_in_km/s": 5.45, "lowest_sound_speed_in_any_direction_in_km/s": 2.79, "acoustic_impedance_of_a_polycrystal_in_MRayl": 36.6, "Debye_temperature_from_the_elastic_constants_in_K": 368, "least_lattice_thermal_conductivity_at_300_K_by_Cahill's_model_in_W/(m_K)": 0.81, "lattice_thermal_conductivity_at_300_K_by_Slack's_formula_in_W/(m_K)": 18.5}, "notes_on_the_results": {"notes": ["Sound, from the elastic constants by VASP's vdW-DF2: in a polycrystal 5.29 km/s lengthwise and 2.93 in shear, from a bulk modulus of 114 GPa, a shear modulus of 59.2 GPa and a density of 6.91 g/cm³. Its acoustic impedance is 36.6 MRayl.", "The three waves' speeds in km/s are 5.45, 2.79 and 2.79 along a. Over all directions they range from 2.79 to 5.45.", "Debye temperature: 368 K, from a mean speed of 3.26 km/s, which is over the single crystal's directions and weights the slowest waves most.", "Cahill's model gives 0.81 W/(m K) at 300 K for the conductivity that its lattice would have as a glass, which is roughly the least that it could have.", "Slack's formula gives 18 W/(m K) at 300 K, for 3 atoms in the primitive cell and a Grüneisen parameter of 1.65, which is only guessed from Poisson's ratio, 0.28. No scattering of phonons was calculated."]}, "run_times": {"this_calculation": ["The learned potential PET-OMat, finite-difference Hessian to precondition DFT's relaxation, 2 runs (3 atoms): 9 to 10 s each on 4 vCPUs (AMD EPYC).", "VASP, vdW-DF2 relaxation in a fixed cell for the elastic constants, 2 runs (3 atoms, 1,024 k-points, 3 steps): 1.9 to 2.6 min each on 16 vCPUs.", "Together these used 73 vCPU-minutes."]}}